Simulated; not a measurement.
{"formula": "PbMn3Br8", "space_group": "R-3m", "property": "band gap", "method": {"name": "HSE06, without phonons or spin–orbit coupling, but for the values that name the coupling", "program": "dft", "known_error": "In our tests on 44 magnetic insulators of 3d metals, HSE06 missed the measured gap, mostly an edge of absorption, by 0.7 eV on average, and was usually too wide."}, "notes": ["Whether the gap is direct is judged in the zone of the magnetic cell, which is twice as large as the crystal's primitive cell and folds its bands.", "Excitations within a partly filled d shell can absorb light far below this gap.", "That is with the moments along c, and is only an estimate, since a magnet's band edges may be other states in the two methods.", "The remaining notes are on the crystal's structure and ground state.", "r²SCAN+U+rVV10 can choose the wrong magnetic order, or give one to a crystal that really has none."], "structure": {"cell": {"a": 8.039, "c": 18.783}, "sites": [["Pb", "3a", 0, 0, 0], ["Mn", "9e", 0.5, 0, 0], ["Br", "6c", 0, 0, 0.2535], ["Br", "18h", 0.1521, 0.8479, 0.5841]], "relaxed_in": "r²SCAN+U+rVV10 (U = 1.7 eV on Mn)", "starting_structure": "a calculated one from the Alexandria database"}, "values": {"band_gap_eV": 4.05, "gap_type": "indirect", "least_direct_gap_eV": 4.2, "band_gap_with_spin_orbit_eV": 3.66, "sizes_of_the_largest_moments_within_atomic_spheres_μB": {"Mn": 4.59}}, "ground_state": {"method": "r²SCAN+U+rVV10", "program": "dft", "energy_above_hull_meV_per_atom": 38, "band_gap_eV": 3.52, "band_gap_with_spin_orbit_eV": 3.13, "magnetic_order": "antiferromagnetic"}, "notes_on_the_results": {"notes": ["The gap with spin–orbit coupling is HSE06's, less the 0.39 eV that the coupling takes from the gap in r²SCAN+U+rVV10 on this structure.", "The remaining notes are on the crystal's structure and ground state.", "The crystal's relaxation began in space group C2/m with 12 atoms in the primitive cell, and ended within 0.03 Å of the higher symmetry of space group R-3m."]}, "run_times": {"this_property": ["HSE06 single point with band energies (24 atoms, 16 k-points, bands at 3 k-points, spin-polarised): 64 s on 32 vCPUs (Intel Xeon)."]}}